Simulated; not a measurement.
{"formula": "Sr3CaSn4O12", "space_group": "Pm", "property": "surface energy and band edges", "of": {"face": "(0 1 0)", "terminations": ["2 O, with 2 Sn at 0.31 Å beneath it as cut", "Sr2O2, with 2 O at 1.72 Å beneath it as cut"]}, "method": {"name": "r²SCAN on a slab, with HSE06 for the band edges that are marked so", "program": "dft", "known_error": "In our tests on ten faces, ionisation energies were on average 0.4 eV off in HSE06 and 0.8 in r²SCAN, and up to 1.1 and 1.7 too low (MgO), and seven faces' affinities 0.3 and 0.4 eV off on average, and up to 0.9 and 1.2; the surface energy is untested."}, "notes": ["The band edges are the crystal's own, and leave out the face's states in the gap, which either side may hold.", "The cut breaks 18.5 Sr–O (2.49 to 2.88 Å) and 6.2 Sn–O (2.07 Å) bonds per nm², for the two new faces together.", "The slab's two sides differ, so its energy and stress are their means, and any pair of numbers is in the order of the terminations.", "The slab is bare and stoichiometric. A learned potential (PET-OMat) chose its cut and starting positions, from which r²SCAN relaxed it, with its middle held. A reconstruction may have been missed.", "The values leave out spin–orbit coupling.", "The remaining notes are on the crystal's structure and ground state.", "The gap in r²SCAN is typically 20 to 30% too narrow, by our tests."], "values": {"mean_surface_energy_J_per_m2": 1.33, "ionisation_energy_eV": [6.37, 4.35], "electron_affinity_eV": [3.61, 1.58], "ionisation_energy_hse06_eV": [7.02, 5.09], "electron_affinity_hse06_eV": [3.34, 1.4], "empty_surface_states_below_conduction_bottom_eV": 0.95, "mean_tensile_surface_stress_averaged_over_directions_N_per_m": 2.2, "outer_atoms_move_out_from_slab_middle_A": [{"O": -0.02}, {"Sr": -0.15, "O": 0.0}]}, "structure": {"cell": {"a": 5.672, "b": 8.047, "c": 5.721, "beta": 89.93}, "sites": [["Sr", "1a", 0, 0, 0], ["Sr", "1a", 0.4836, 0, 0.4932], ["Sr", "1b", 0.4975, 0.5, 0.5594], ["Ca", "1b", 0.9841, 0.5, 0.0738], ["Sn", "2c", 0.4922, 0.2523, 0.0279], ["Sn", "2c", 0.993, 0.2517, 0.5307], ["O", "1a", 0.5627, 0, 0.0372], ["O", "1a", 0.9206, 0, 0.5507], ["O", "1b", 0.0632, 0.5, 0.4916], ["O", "1b", 0.4007, 0.5, 0.0158], ["O", "2c", 0.2069, 0.2113, 0.244], ["O", "2c", 0.2836, 0.2151, 0.7393], ["O", "2c", 0.708, 0.288, 0.3127], ["O", "2c", 0.787, 0.299, 0.8224]], "relaxed_in": "r²SCAN", "starting_structure": "a calculated one from the Materials Project", "slab": {"atoms": 60, "thickness_A": 24.1, "surface_cell": {"a": 5.67, "b": 5.72, "gamma": 89.9}}}, "ground_state": {"method": "r²SCAN", "program": "dft", "energy_above_hull_meV_per_atom": 8, "magnetic_order": "none"}, "notes_on_the_results": {"notes": ["Another cut of this face gives 1.32 J/m², as the mean of its two sides."]}, "run_times": {"this_property": ["The learned potential PET-OMat, first guess at the structure, which DFT may not use (20 atoms): 10 s on 4 vCPUs (AMD EPYC).", "The learned potential PET-OMat, screening and relaxations of candidate slabs, 5 runs (at most 128 atoms): from 1.7 min (1 face) to 7.4 min (13 faces) on 16 vCPUs (AMD EPYC), summing to 19 min.", "r²SCAN single point, 20 runs: from 21 s (40 atoms, 9 k-points, cell with vacuum) to 11 min (100 atoms, 60 k-points, cell with vacuum) on 16 vCPUs, summing to 32 min.", "r²SCAN single point, 5 runs (20 atoms): from 16 s (48 k-points) to 42 s (72 k-points) on 4 vCPUs (Intel Xeon), summing to 2.5 min.", "r²SCAN relaxation in a fixed cell, 6 runs (cell with vacuum): from 34 s (40 atoms, 9 k-points, 6 steps) to 96 s (100 atoms, 6 k-points, 7 steps) on 16 vCPUs (Intel Xeon), summing to 5.7 min.", "r²SCAN single point with band energies, 3 runs (cell with vacuum): from 2.1 min (60 atoms, 16 k-points, bands at 38 k-points) to 9.3 min (100 atoms, 12 k-points, bands at 22 k-points) on 16 vCPUs (Intel Xeon), summing to 15 min.", "r²SCAN single point with band energies, 2 runs (20 atoms, bands at 1 k-point): 13 s (32 k-points) and 13 s (36 k-points) on 4 vCPUs (Intel Xeon).", "HSE06 single point (20 atoms, 32 k-points): 26 s on 16 vCPUs (AMD EPYC).", "HSE06 single point, 3 runs (cell with vacuum): from 39 s (40 atoms, 9 k-points) to 2.6 min (60 atoms, 6 k-points) on 16 vCPUs, summing to 5.0 min.", "Together these used 21 vCPU-hours.", "These runs were for 9 cuts of its faces together."]}}